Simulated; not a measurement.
{"formula": "MoSeS", "space_group": "P-3m1", "property": "self-trapping of a carrier as a small polaron", "of": {"carrier": "hole"}, "method": {"name": "r²SCAN+rVV10 supercell at one k-point, searched from several distortions in PBEsol, with the carrier's self-interaction avoided by taking its energy from an orbital of the distorted, neutral cell and its forces from a run with a twentieth of it", "program": "VASP 6.6.1, with our DFT code for the permittivities", "known_error": "In 34 cases in oxides and halides, of which only three were free holes, it agreed with measurement on whether a carrier traps itself."}, "notes": ["A starting distortion around a single atom was calculated for Mo, S and Se."], "caution": "The crystal's structure or ground state is in some doubt; see the notes after the results.", "structure": {"cell": {"a": 3.241, "c": 12.871}, "sites": [["Mo", "2c", 0, 0, 0.2375], ["Se", "2d", "1/3", "2/3", 0.3688], ["S", "2d", "1/3", "2/3", 0.1193]], "relaxed_in": "r²SCAN+rVV10", "starting_structure": "a calculated one from the Materials Project"}, "values": {"trapping_energy_eV": 0.0}, "ground_state": {"method": "r²SCAN+rVV10", "program": "our DFT code", "energy_above_hull_meV_per_atom": 16, "magnetic_order": "none"}, "notes_on_the_results": {"notes": ["The supercell has 54 atoms, and its images lie 9.7 Å apart. In that cell, at one mean-value k-point, away from Γ, VASP relaxed six starting distortions with PBEsol, in which none bound the hole, and then the likeliest of them with r²SCAN+rVV10. In r²SCAN+rVV10, at that k-point, the undistorted cell's highest filled orbital is 64% on Mo and 35% on S, counting only what lies within spheres about the atoms.", "No self-trapped hole was found. From the likeliest starting structure it spread too far to count as localised in both functionals, even when the forces that it exerts on the atoms were artificially increased. So the trapping energy is given as 0. A large polaron, wider than the cell, isn't ruled out.", "The remaining notes are on the crystal's structure and ground state.", "At its size, the gap in r²SCAN+rVV10 is typically 20 to 40% too narrow, by our tests, and can be under half the real one."]}, "run_times": {"this_property": ["Our DFT code, r²SCAN single point, 2 runs (6 atoms): 4 s (98 k-points) and 16 s (432 k-points) on 4 vCPUs.", "Our DFT code, r²SCAN single point with band energies, 3 runs (6 atoms, 225 k-points): from 3 s (bands at 21 k-points) to 8 s (bands at 31 k-points) on 4 vCPUs, summing to 19 s.", "Our DFT code, r²SCAN DFPT Γ-point phonons, permittivity and Born charges with their ground state (6 atoms, 225 k-points, further k-points of its own for the field's response): 49 s on 4 vCPUs (Intel Xeon 6975P-C)."]}}